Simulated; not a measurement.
{"formula": "Zn3P2", "space_group": "P4_2/nmc", "property": "an insulator's quasiparticle gap, as photoemission measures it", "method": {"name": "G₀W₀, starting from the crystal as relaxed in r²SCAN", "program": "dft", "settings": {"start": "r²SCAN"}, "as_run": ["G₀W₀ from r²SCAN, by the DFT code, on the structure that r²SCAN relaxed in the DFT code, with the screening's full dependence on frequency and without spin–orbit coupling or phonons."], "by_quantity": ["band gap, least direct gap: G₀W₀ from r²SCAN"], "in_general": "One step of many-body perturbation theory corrects a starting functional's band edges for screened exchange and correlation. Excitons, phonons and spin–orbit coupling, which usually lower absorption edges, are left out. Started from r²SCAN it averaged 0.1 eV above 24 simple solids' measured gaps, and started from HSE06 0.3, scattering by 0.2. From r²SCAN, shallow filled d levels left gaps too narrow, by 1.4 eV in CuCl and 0.5 in ZnO, probably partly because our basis is incomplete. The DFT code calculates the quasiparticle levels. Our own scripts extrapolate them in plane waves and k-points, interpolate the corrections onto the crystal's denser bands, and for heavy atoms may estimate spin–orbit coupling from its effect in r²SCAN."}, "notes": ["G₀W₀ from r²SCAN, by the DFT code, on the structure that r²SCAN relaxed in the DFT code, with the screening's full dependence on frequency and without spin–orbit coupling or phonons."], "structure": {"origin_choice": 2, "cell": {"a": 8.03, "c": 11.336}, "sites": [["Zn", "8g", 0.25, 0.0335, 0.1354], ["Zn", "8g", 0.25, 0.5029, 0.3972], ["Zn", "8g", 0.25, 0.5336, 0.8568], ["P", "4c", 0.75, 0.25, 0.0029], ["P", "4d", 0.25, 0.25, 0.4957], ["P", "8f", 0.0038, 0.9962, 0.25]], "relaxed_in": "r²SCAN", "starting_structure": "a measured one from the Crystallography Open Database"}, "values": {"band_gap_by_G₀W₀_from_r²SCAN_in_eV": 1.21, "least_direct_gap_by_G₀W₀_from_r²SCAN_in_eV": 1.21, "excess_of_the_least_direct_gap_over_the_band_gap_by_G₀W₀_from_r²SCAN_in_eV": 0}, "notes_on_the_results": {"notes": ["Band gap by G₀W₀: 1.21 eV, direct, at Γ.", "In r²SCAN, G₀W₀'s two edge states lie 0.68 eV apart. With bare exact exchange in place of r²SCAN's exchange and correlation they would lie 6.5 eV apart, so screening takes back 5.2 eV. The quasiparticles' weights Z are 0.76 at the top and 0.78 at the bottom.", "Convergence: 8 k-points, with the screening and the empty bands cut off at 100 eV, give an unconverged 1.19 eV. Extrapolating the mesh, from 4 and 8 points, changes that by +0.06 eV. Extrapolating the basis, by runs with harder PAW files and cutoffs of up to 260 eV on a coarser mesh, and by a remainder that is fitted to higher cutoffs in small cells, changes it by −0.05 eV. The numerical error is about ±0.08 eV, mostly from the k-mesh.", "Spin–orbit coupling changes r²SCAN's gap by under 0.02 eV."], "on_the_method": {"caveats": ["The numerical error is about ±0.08 eV, mostly from the k-mesh."], "uncertainty_of_the_calculation": {"band gap": "0.08 eV"}}}, "run_times": {"this_calculation": ["G₀W₀@r²SCAN quasiparticle energies with their ground state, 4 runs (40 atoms): from 2.2 min (1 k-point, 2,066 bands, 105 eV screening cutoff) to 12 min (1 k-point, 3,798 bands, 165 eV screening cutoff) on 16 vCPUs (AMD EPYC), summing to 31 min.", "G₀W₀@r²SCAN quasiparticle energies with their ground state (40 atoms, 1 k-point, 1,844 bands, 100 eV screening cutoff): 4.0 min on 4 vCPUs (AMD EPYC).", "G₀W₀@r²SCAN quasiparticle energies with their ground state (40 atoms, 1 k-point, 7,239 bands, 260 eV screening cutoff): 29 min on 60 vCPUs (AMD EPYC).", "r²SCAN single point with band energies (40 atoms, 36 k-points, bands at 1 k-point): 37 s on 4 vCPUs (Intel Xeon 6975P-C).", "r²SCAN+SOC single point with band energies (40 atoms, 36 k-points, with a search for the band edges over many further k-points): 58 s on one H100 GPU.", "Together these used 37 vCPU-hours and 58 s of an H100."]}}